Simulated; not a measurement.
{"formula": "Cu2TiIn", "space_group": "Fm-3m", "property": "surface energy and work function", "of": {"face": "(1 0 0)", "termination": "half a plane of Cu, with TiIn at 1.55 Å beneath it as cut"}, "method": {"name": "r²SCAN on a slab", "program": "dft", "known_error": "In our r²SCAN tests, work functions were 0.2 eV too low on average and up to 0.7 (37 faces of 16 crystals), and five elements' mean surface energies within 21% of measurement; compounds' are untested."}, "notes": ["The surface stress is rough: in our test on one face of a metal, it went from 0.8 to 1.9 N/m with the mesh and the thickness.", "The cut leaves half of one plane on each side, and a face that ends in a whole plane can have very different values.", "The cut breaks 20.8 Cu–Cu (3.10 Å), 20.8 Cu–In (2.68 Å), 20.8 Cu–Ti (2.68 Å) and 10.4 Ti–In (3.10 Å) bonds per nm², for the two new faces together.", "The slab is bare and stoichiometric. A learned potential (PET-OMat) chose its cut and starting positions, from which r²SCAN relaxed it. A reconstruction may have been missed, and no other thickness was tried."], "structure": {"cell": {"a": 6.198}, "sites": [["Cu", "8c", 0.25, 0.25, 0.25], ["Ti", "4a", 0, 0, 0], ["In", "4b", 0.5, 0.5, 0.5]], "relaxed_in": "r²SCAN", "starting_structure": "a measured one from the Crystallography Open Database", "slab": {"atoms": 40, "thickness_A": 15.5, "surface_cell": {"a": 4.38, "b": 8.77, "gamma": 90.0}}}, "values": {"surface_energy_J_per_m2": 1.75, "work_function_eV": 4.49, "tensile_surface_stress_averaged_over_directions_N_per_m": 1.7, "outer_atoms_move_out_from_slab_middle_A": {"Cu": -0.24}}, "ground_state": {"method": "r²SCAN", "program": "dft", "energy_above_hull_meV_per_atom": 3, "magnetic_order": "none"}, "notes_on_the_results": {"notes": ["Another cut of this face gives 1.78 J/m², as the mean of its two sides."]}, "run_times": {"this_property": ["The learned potential PET-OMat, first guess at the structure, which DFT may not use (4 atoms): 8 s on 4 vCPUs (Intel Xeon).", "The learned potential PET-OMat, screening and relaxations of candidate slabs, 3 runs (at most 112 atoms): from 24 s (1 face) to 1.8 min (8 faces) on 16 vCPUs (AMD EPYC), summing to 2.7 min.", "r²SCAN relaxation in a fixed cell, 5 runs (cell with vacuum): from 19 s (16 atoms, 81 k-points, 6 steps) to 62 s (32 atoms, 45 k-points, 5 steps) on 16 vCPUs, summing to 3.1 min.", "r²SCAN single point, 6 runs: from 26 s (4 atoms, 3,211 k-points) to 2.0 min (8 atoms, 1,976 k-points) on 4 vCPUs, summing to 6.8 min.", "r²SCAN single point (32 atoms, 104 k-points, cell with vacuum): 4 s on one H100 GPU.", "r²SCAN single point, 3 runs: from 25 s (20 atoms, 169 k-points, cell with vacuum) to 59 s (40 atoms, 91 k-points, cell with vacuum) on 16 vCPUs (AMD EPYC), summing to 2.0 min.", "Together these used 2.5 vCPU-hours and 4 s of an H100.", "These runs were for 5 cuts of its faces together."]}}